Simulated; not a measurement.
{"formula": "KBa2UO5", "space_group": "Immm", "property": "magnetic ground state among collinear orders", "method": {"name": "r²SCAN+U (U = 1 eV on uranium)", "program": "dft", "known_error": "On oxides and halides of Ce and uranium we have tested it on only two measured magnets, which are too few to give its error."}, "notes": ["The moments are spins alone, and a site's is that within a sphere whose radius is about 0.4 of its atom's shortest bond.", "A label such as O2 counts that element's sites, in the structure's order.", "The values with spin–orbit coupling rest on a further run, with no atom moved and the spins started along c. All the others leave it out. A small change in an actinide's spin doesn't show that the coupling matters little.", "The moments on uranium are the spins alone, without the orbital moment, which opposes the spin and is usually as large or larger. The real moments on uranium, and their order, may be quite different, or they may vanish.", "In our tests on UO₂, CeO₂ and CeF₃, the gap in r²SCAN+U was about 1 to 3 eV too narrow (against the measured gaps in Chen and Kaltsoyannis, J. Phys. Chem. C 126, 11426, 2022; Lukens et al., Chemical Science, 2023; and Itoh et al., Journal of Luminescence, 2009).", "With spin–orbit coupling a gap in r²SCAN+U is usually too narrow, so it needn't be nearer the real one than the gap without."], "caution": "Some of these results are doubtful; see the notes after them.", "structure": {"cell": {"a": 4.379, "b": 6.526, "c": 12.431}, "sites": [["K", "2a", 0, 0, 0], ["Ba", "4j", 0.5, 0, 0.2755], ["U", "2c", 0.5, 0.5, 0], ["O", "2d", 0.5, 0, 0.5], ["O", "8l", 0, 0.2188, 0.3709]], "relaxed_in": "r²SCAN+U (U = 1 eV on uranium)", "starting_structure": "a calculated one from the Alexandria database"}, "values": {"magnetic_order": "antiferromagnetic", "kind_of_order_is_decided_in_this_method": true, "net_moment_μB_per_formula_unit": 0.0, "site_moments_μB": {"U": [0.9, -0.9], "O2": [0.03, -0.03]}, "with_spin_orbit": {"sizes_of_spin_moments_μB": {"U": 0.85}}, "without_it_on_the_same_k_points": {"sizes_of_spin_moments_μB": {"U": 0.9}}, "list_of_orders": [{"order": "the ground state's order (spins opposed in all of the U–U pairs at 4.38 Å, none at 6.53 Å and half at 7.35 Å)", "energy_meV_per_magnetic_atom": -3.2}, {"order": "spins opposed in all of the U–U pairs at 4.38 Å, all at 6.53 Å and half at 7.35 Å", "energy_meV_per_magnetic_atom": -3.2}, {"order": "spins opposed in none of the U–U pairs at 4.38 Å, all at 6.53 Å and half at 7.35 Å", "energy_meV_per_magnetic_atom": 0.0}, {"order": "spins opposed in none of the U–U pairs at 4.38 Å, none at 6.53 Å and all at 7.35 Å", "energy_meV_per_magnetic_atom": 0.0}, {"order": "parallel spins", "energy_meV_per_magnetic_atom": 0}]}, "ground_state": {"method": "r²SCAN+U", "program": "dft", "energy_above_hull_meV_per_atom": 12}, "notes_on_the_results": {"notes": ["By their coarse meshes of k-points, the list's energies can be several meV off.", "One compound that might be among its lowest competing phases, Ba₁₇U₁₁O₄₂ (from the Materials Project, space group P-1, with 70 atoms in its primitive cell), went uncalculated, so the energy above the hull may be too low.", "Spins are opposed in all of the U–U pairs at 4.38 Å. The spins form alternating (101) layers, 4.1 Å apart. The pairs that O bridges at over 140° are U–O–U at 4.38 Å (180°), all opposed.", "This is the lowest state found from six collinear starts. The list's distances and energies, per U, are from rougher runs with fewer k-points, on the structure relaxed from parallel spins. With the full k-points, and relaxed only where that promised a gain, this state lies 3.3 meV per U below parallel spins. Relaxing this order promised next to no gain, so its structure is the one to which the parallel start relaxed. The list leaves out the state without moments, which lies at +845.", "The electrons with a U may settle in several states, and this is the lowest that a search found in this cell."]}}